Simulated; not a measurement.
{"formula": "V6FeCo", "space_group": "P4/mmm", "property": "plasma frequency and Fermi velocity", "method": {"name": "r²SCAN", "program": "The DFT code and BoltzTraP2 26.3.1", "known_error": "In our tests on 28 metals, its plasma frequencies missed the measured ones by 13% in the median and were mostly too high, most of all in the magnets Fe and FeSn, at 1.7 and 2.6 times the measured."}, "notes": ["BoltzTraP2 interpolated the bands from 1224 irreducible k-points. The sums over the Fermi surface are at 300 K, without spin–orbit coupling. The plasma frequency is Drude's, unscreened. All electrons are taken to have one mean free path λ, which isn't calculated. Correlations that make electrons heavier are left out.", "These are the figures of the magnetic order that is given, and can change much with that order.", "The remaining notes are on the crystal's structure and ground state.", "r²SCAN puts the magnetic metals Cr, Fe and Co too low in energy beside many of their compounds, so one that has been made can seem unstable, most of all where that element is among its competing phases.", "r²SCAN can give a metal moments that are too large, or that the real one lacks, and can choose the wrong order."], "caution": "The crystal's structure or ground state is in some doubt; see the notes after the results.", "values": {"plasma_frequency_eV": 3.74, "rms_fermi_velocity_1e5_m_per_s": 3.57, "resistivity_times_mean_free_path_1e-16_ohm_m2": 15.0, "lowest_plasma_frequency_eV": 3.59, "highest_plasma_frequency_eV": 4.03, "resistivity_times_mean_free_path_along_best_axis_1e-16_ohm_m2": 13.5, "resistivity_times_mean_free_path_along_worst_axis_1e-16_ohm_m2": 15.9, "spin_polarisation_of_current_percent": -35}, "structure": {"cell": {"a": 4.127, "c": 5.838}, "sites": [["V", "1a", 0, 0, 0], ["V", "1d", 0.5, 0.5, 0.5], ["V", "4i", 0, 0.5, 0.2492], ["Fe", "1b", 0, 0, 0.5], ["Co", "1c", 0.5, 0.5, 0]], "relaxed_in": "r²SCAN", "starting_structure": "a calculated one from the Open Quantum Materials Database"}, "ground_state": {"method": "r²SCAN", "program": "dft", "energy_above_hull_meV_per_atom": 55, "magnetic_order": "ferrimagnetic", "kind_of_order_is_decided_in_this_method": false}, "notes_on_the_results": {"notes": ["The plasma frequency is 3.59 eV in the ab plane and 4.03 along c, with a root mean square of 3.74.", "The resistivity times λ is 15.9 × 10⁻¹⁶ Ω m² in the ab plane and 13.5 along c, with a harmonic mean of 15.0.", "The mean plasma frequency is 2.13 eV for the majority spin and 3.08 eV for the minority spin, which add in squares. In these sums the two spins have 0.12 and 0.40 states per eV and atom, with root-mean-square velocities of 4.19 and 3.36 × 10⁵ m/s. With one relaxation time, the current's spin polarisation is 35%, in favour of the minority spin.", "The remaining notes are on the crystal's structure and ground state.", "Another structure of this formula, one built by analogy with a form of V₆FeNi, in space group Pm-3, lies 51 meV per atom below the crystal.", "The magnetic order is undecided, since the lowest states are too close to rank with confidence."]}, "run_times": {"this_property": ["r²SCAN single point with band energies, 8 runs (8 atoms, 864 k-points, spin-polarised): from 15 s (bands at 84 k-points) to 32 s (bands at 320 k-points) on 16 vCPUs (Intel Xeon), summing to 3.4 min.", "BoltzTraP2, band interpolation and Boltzmann transport, 4 runs (8 atoms, 19 bands): from 5 s (84 irreducible k-points) to 12 s (1,224 irreducible k-points) on 4 vCPUs (AMD EPYC), summing to 28 s.", "Together these used 56 vCPU-minutes."]}}